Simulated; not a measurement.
{"material": "amorphous SiO₂/largely crystalline HfO₂ with an oxide layer of 75% Ti and 25% Hg", "family": "dipole layers between amorphous silica and largely crystalline hafnia", "design": {"dopant": "Ti", "codopant": "Hg", "share": 25}, "added_cations_1e14_per_cm2": {"Hg": 1.81, "Ti": 5.44}, "method": "Learned potentials made this structure. NEP89 quenched the two films, and PET-MAD relaxed them, and then, with every mass set to 25 u, melted the middle of the stack at 5000 K, held it at 3200 K for 4.5 ps, cooled it to 1400 K in 9 ps and then to 100 K, and relaxed it. r²SCAN at 500 eV (PAW, Γ point, dipole correction) then relaxed it for up to 12 steps, towards 0.12 eV/Å. Atoms tagged 0 stayed where the potentials put them, and those tagged 2 moved as one body. The undoped stacks' and crystalline oxides' values were calculated beforehand in the DFT code, with the same PAW files. A threshold shift is the vacuum step of a blank, which is the same stack with a layer of HfO₂, less this stack's.", "check_against_measurements": "This method missed its check: for six elements, differences between mean shifts were 0.32 V off, where 0.25 was allowed and predicting no change gives 0.44. That supports a large change's direction, and not its size. The other quantities are unchecked. No measured shift was compared for Hg. Measured with Ti alone, in other stacks: about +0.25 V for 1 nm of its oxide (Maeng et al., Applied Physics Letters 96, 082905, 2010).", "limits": "There is no silicon channel, gate metal or fixed charge, and the layer was put at the interface by hand. The potentials have no explicit long-range electrostatics. PET-MAD's energies favour large dipoles more than r²SCAN's do, so it probably exaggerates differences between layers. The slab's free faces can set its gap. The melt's height is fixed by an assumed volume for each oxide, which the added thickness mostly repeats.", "note": "This is one small glass. Its step scatters from glass to glass by 0.6 to 1.2 V, depending on the layer, so only the mean of many is a prediction. A state's shares are as the DFT code divides it among the atoms, and another division would give other shares.", "zero_of_the_shifts": "The blank only adds HfO₂ to HfO₂, which should shift nothing, yet its vacuum step lies 0.26 ± 0.05 V from that of the stack with no layer, for an unknown cause. So the zero of these shifts is unsure by about that much, and those from the blank were mostly more negative than the measured ones.", "threshold_shift_of_all_cells_V": {"mean": -0.39, "standard_error": 0.068, "cells": 112, "mean_from_the_stack_with_no_layer": -0.12}, "r2SCAN": {"vacuum_step_hafnia_less_silica_eV": -1.524, "slab_gap_eV": 3.158, "highest_filled_state_shares": {"Si": 0.01, "O": 0.91, "Hf": 0.0, "Hg": 0.0, "Ti": 0.07}, "lowest_empty_state_shares": {"Si": 0.01, "O": 0.38, "Hf": 0.06, "Hg": 0.28, "Ti": 0.27}, "threshold_shift_V": 0.903, "largest_force_left_eV_per_angstrom": 0.108, "dopants": {"Hg": {"effective_coordination_number": 2.01, "oxygen_bond_angstrom": 2.008, "share_of_its_oxygens_on_Si": 0.25, "share_of_its_oxygens_on_Hf": 0.5}, "Ti": {"effective_coordination_number": 4.01, "oxygen_bond_angstrom": 1.845, "share_of_its_oxygens_on_Si": 0.43, "share_of_its_oxygens_on_Hf": 0.38}}, "Si_O_Si_bridges": 43, "oxygens_on_one_Si": 10, "O_O_bonds": 0}, "structure_from_the_learned_potentials": {"cell_angstrom": [10.5, 10.5, 29.0], "elements": "Si O O Si Si O O O O Si O O O Si O Si O Si O O O O Si O Si Si Si Si O O Si O O O Si Si Si Si O O O O Si O O O Si O O O O O O O O Si O O O O O O O O O Si O Si O Si O Si O O O Hf O O Hf O Hf Hf Hf O O Hf Hf O Hf O O O Hf O Hf O O O O O Hf Hf O O Hf O Hf O O O O O O Hf Hf O O Hf O O O O O Hf O Hf O O O Hf O Hf O O O Hf Hf O O Hf O O O O Hg Ti Ti O O O O Ti Ti O O O O Ti Ti O O Hg O O O O", "tags": "0111101011101010110111000111001100110100100001010011111111011110001000012122112121212112222112111121222122111121111221221211222222122112121121211111111111111111111111", "positions_angstrom": [[6.169, 8.598, 8.485], [1.13, 10.116, 11.244], [9.781, 3.208, 9.575], [10.045, 10.045, 10.918], [7.511, 4.528, 12.776], [3.147, 6.063, 6.726], [3.514, 4.727, 13.505], [7.966, 6.501, 5.983], [5.316, 8.084, 9.744], [7.389, 7.417, 12.253], [8.788, 4.468, 13.777], [3.481, 0.656, 8.146], [4.684, 4.031, 11.088], [1.668, 5.991, 7.416], [6.128, 8.445, 12.188], [1.436, 3.488, 6.117], [9.503, 2.081, 14.655], [8.877, 9.51, 13.734], [7.749, 8.847, 8.676], [0.871, 3.898, 14.344], [4.964, 1.422, 10.147], [1.542, 7.532, 11.4], [9.06, 3.06, 6.463], [9.16, 4.525, 7.107], [2.323, 1.757, 8.333], [9.701, 4.076, 10.912], [3.79, 5.142, 11.89], [1.412, 6.235, 10.453], [2.502, 4.258, 5.104], [5.231, 5.897, 5.326], [8.724, 7.8, 9.449], [8.131, 4.286, 11.291], [0.892, 1.212, 8.855], [1.892, 6.64, 8.896], [4.828, 8.096, 11.275], [9.94, 3.316, 13.74], [6.396, 6.218, 6.47], [2.076, 8.979, 11.939], [6.425, 4.864, 7.407], [9.197, 1.808, 7.496], [8.448, 7.982, 13.334], [5.918, 7.503, 7.326], [6.14, 3.351, 6.83], [2.119, 2.193, 6.781], [5.834, 2.175, 7.9], [2.954, 2.873, 9.34], [3.899, 4.96, 5.753], [4.384, 6.612, 11.726], [10.445, 3.09, 5.522], [4.702, 3.563, 6.081], [2.064, 9.069, 13.548], [3.622, 9.14, 11.448], [10.45, 5.503, 10.604], [10.321, 3.173, 12.141], [6.868, 6.003, 12.833], [3.953, 2.631, 10.617], [3.037, 2.3, 11.899], [9.265, 0.651, 10.015], [7.493, 2.953, 5.948], [2.371, 5.112, 11.12], [7.95, 7.172, 10.742], [9.926, 8.648, 10.089], [7.611, 10.169, 14.512], [9.209, 6.753, 8.314], [0.376, 6.528, 6.496], [5.028, 0.92, 8.564], [9.235, 10.175, 12.314], [9.854, 1.72, 8.978], [5.696, 10.062, 8.064], [9.309, 6.097, 6.866], [1.32, 4.409, 7.477], [3.651, 5.391, 15.086], [7.372, 10.131, 22.078], [3.855, 8.612, 18.315], [2.118, 2.396, 23.844], [5.622, 3.767, 22.369], [5.706, 6.174, 19.992], [2.107, 0.914, 20.055], [3.874, 6.351, 23.472], [0.389, 0.616, 18.286], [2.122, 3.766, 22.371], [5.381, 10.036, 18.614], [9.121, 9.018, 22.371], [5.751, 8.69, 20.123], [5.624, 5.206, 23.895], [7.31, 2.007, 19.805], [0.421, 7.298, 19.767], [7.37, 7.606, 21.887], [0.374, 6.352, 23.472], [0.369, 7.604, 21.887], [9.122, 7.647, 23.844], [7.389, 5.793, 18.136], [2.097, 9.912, 18.427], [5.624, 10.456, 23.894], [2.282, 4.685, 18.423], [0.461, 3.162, 18.158], [0.45, 5.716, 17.878], [9.089, 0.958, 20.02], [2.119, 7.646, 23.846], [9.16, 3.481, 20.186], [2.121, 9.016, 22.373], [7.374, 6.352, 23.471], [3.866, 7.604, 21.888], [7.354, 3.305, 18.284], [0.372, 1.103, 23.469], [0.372, 10.13, 22.081], [0.416, 2.022, 19.822], [5.635, 3.509, 20.235], [5.524, 0.982, 20.087], [3.738, 6.941, 14.764], [0.368, 2.354, 21.885], [3.975, 5.878, 18.223], [2.406, 5.005, 16.118], [9.082, 4.568, 18.448], [7.466, 7.266, 19.703], [9.122, 10.456, 23.895], [3.865, 2.354, 21.885], [5.654, 4.678, 18.573], [0.374, 4.882, 22.082], [2.122, 10.455, 23.895], [2.114, 6.152, 19.86], [5.619, 2.397, 23.84], [2.104, 8.688, 20.196], [3.904, 7.264, 19.766], [2.125, 5.204, 23.896], [3.872, 1.103, 23.47], [9.119, 2.397, 23.84], [3.872, 4.881, 22.081], [5.62, 7.647, 23.843], [9.122, 3.768, 22.369], [3.927, 3.396, 18.256], [7.373, 1.104, 23.468], [3.871, 10.13, 22.081], [9.217, 6.16, 19.838], [2.114, 3.504, 20.174], [5.621, 9.018, 22.37], [3.787, 2.072, 19.779], [7.367, 2.356, 21.884], [6.503, 2.058, 15.838], [9.183, 10.005, 18.599], [9.123, 5.206, 23.895], [7.214, 0.435, 18.332], [7.373, 4.883, 22.079], [3.772, 0.661, 18.248], [4.61, 8.445, 15.667], [7.228, 0.455, 16.109], [10.222, 2.014, 16.473], [1.512, 1.1, 13.613], [2.148, 9.572, 16.376], [9.062, 8.711, 20.254], [1.228, 1.447, 15.967], [1.341, 10.147, 14.882], [0.444, 5.142, 15.894], [9.547, 4.056, 16.433], [3.91, 2.23, 14.57], [10.287, 6.602, 15.221], [8.995, 0.55, 16.711], [2.39, 2.559, 13.57], [5.456, 3.088, 14.799], [6.395, 3.474, 13.286], [0.299, 8.611, 18.285], [8.988, 7.531, 16.444], [5.0, 4.661, 15.698], [10.118, 9.484, 14.77], [7.884, 8.404, 17.946], [5.746, 9.844, 16.551]]}, "structure_after_r2SCAN": {"cell_angstrom": [10.5, 10.5, 29.0], "elements": "Si O O Si Si O O O O Si O O O Si O Si O Si O O O O Si O Si Si Si Si O O Si O O O Si Si Si Si O O O O Si O O O Si O O O O O O O O Si O O O O O O O O O Si O Si O Si O Si O O O Hf O O Hf O Hf Hf Hf O O Hf Hf O Hf O O O Hf O Hf O O O O O Hf Hf O O Hf O Hf O O O O O O Hf Hf O O Hf O O O O O Hf O Hf O O O Hf O Hf O O O Hf Hf O O Hf O O O O Hg Ti Ti O O O O Ti Ti O O O O Ti Ti O O Hg O O O O", "tags": "0111101011101010110111000111001100110100100001010011111111011110001000012122112121212112222112111121222122111121111221221211222222122112121121211111111111111111111111", "positions_angstrom": [[6.169, 8.598, 8.485], [1.288, 10.102, 11.123], [9.825, 3.234, 9.492], [10.197, 10.026, 10.811], [7.643, 4.486, 12.718], [3.147, 6.063, 6.726], [3.732, 4.667, 13.448], [7.966, 6.501, 5.983], [5.427, 8.015, 9.77], [7.507, 7.394, 12.286], [8.934, 4.418, 13.711], [3.481, 0.656, 8.146], [4.765, 4.044, 10.978], [1.668, 5.991, 7.416], [6.226, 8.405, 12.235], [1.436, 3.488, 6.117], [9.762, 2.025, 14.528], [9.115, 9.426, 13.688], [7.749, 8.847, 8.676], [1.085, 3.829, 14.193], [4.985, 1.409, 10.143], [1.591, 7.533, 11.354], [9.06, 3.06, 6.463], [9.16, 4.525, 7.107], [2.323, 1.757, 8.333], [9.775, 4.079, 10.836], [3.887, 5.114, 11.844], [1.474, 6.22, 10.442], [2.502, 4.258, 5.104], [5.231, 5.897, 5.326], [8.78, 7.84, 9.42], [8.214, 4.297, 11.217], [0.892, 1.212, 8.855], [1.892, 6.64, 8.896], [4.943, 8.061, 11.293], [10.116, 3.298, 13.624], [6.396, 6.218, 6.47], [2.201, 8.955, 11.837], [6.425, 4.864, 7.407], [9.197, 1.808, 7.496], [8.546, 7.914, 13.417], [5.918, 7.503, 7.326], [6.14, 3.351, 6.83], [2.119, 2.193, 6.781], [5.834, 2.175, 7.9], [2.962, 2.866, 9.342], [3.899, 4.96, 5.753], [4.472, 6.594, 11.745], [10.445, 3.09, 5.522], [4.702, 3.563, 6.081], [2.253, 8.935, 13.448], [3.747, 9.128, 11.368], [10.518, 5.504, 10.581], [10.413, 3.146, 12.024], [6.991, 5.956, 12.822], [4.001, 2.64, 10.59], [3.141, 2.365, 11.919], [9.31, 0.68, 10.064], [7.493, 2.953, 5.948], [2.445, 5.12, 11.124], [8.12, 7.246, 10.791], [10.051, 8.7, 9.89], [7.912, 10.248, 14.393], [9.209, 6.753, 8.314], [0.376, 6.528, 6.496], [5.028, 0.92, 8.564], [9.448, 9.989, 12.235], [9.854, 1.72, 8.978], [5.696, 10.062, 8.064], [9.309, 6.097, 6.866], [1.32, 4.409, 7.477], [3.967, 5.294, 14.992], [7.825, 9.883, 21.908], [4.301, 8.402, 18.139], [2.571, 2.147, 23.673], [6.075, 3.519, 22.198], [6.131, 5.949, 19.836], [2.555, 0.695, 19.884], [4.327, 6.102, 23.301], [0.846, 0.42, 18.114], [2.575, 3.517, 22.2], [5.833, 9.817, 18.462], [9.574, 8.769, 22.201], [6.193, 8.465, 19.967], [6.078, 4.957, 23.724], [7.746, 1.8, 19.644], [0.851, 7.093, 19.577], [7.824, 7.357, 21.716], [0.827, 6.104, 23.301], [0.822, 7.356, 21.716], [9.575, 7.398, 23.674], [7.814, 5.616, 17.984], [2.54, 9.722, 18.268], [6.077, 10.207, 23.723], [2.714, 4.486, 18.272], [0.828, 3.01, 17.995], [0.869, 5.572, 17.758], [9.532, 0.744, 19.843], [2.572, 7.397, 23.676], [9.611, 3.258, 20.038], [2.574, 8.768, 22.202], [7.827, 6.104, 23.3], [4.32, 7.356, 21.717], [7.814, 3.118, 18.142], [0.825, 0.854, 23.298], [0.825, 9.882, 21.91], [0.857, 1.812, 19.643], [6.074, 3.275, 20.057], [5.967, 0.75, 19.934], [3.969, 6.861, 14.784], [0.821, 2.106, 21.714], [4.401, 5.673, 18.057], [2.749, 4.794, 16.002], [9.505, 4.391, 18.337], [7.889, 7.067, 19.548], [9.575, 10.207, 23.724], [4.318, 2.106, 21.715], [6.087, 4.481, 18.413], [0.827, 4.633, 21.911], [2.576, 10.206, 23.725], [2.548, 5.933, 19.707], [6.072, 2.149, 23.669], [2.541, 8.459, 20.017], [4.332, 7.048, 19.594], [2.578, 4.956, 23.726], [4.325, 0.855, 23.299], [9.572, 2.149, 23.67], [4.325, 4.632, 21.91], [6.073, 7.398, 23.672], [9.575, 3.52, 22.198], [4.359, 3.197, 18.087], [7.826, 0.855, 23.297], [4.324, 9.882, 21.911], [9.638, 5.958, 19.703], [2.548, 3.272, 19.992], [6.074, 8.77, 22.2], [4.24, 1.852, 19.602], [7.82, 2.108, 21.714], [6.78, 2.015, 15.781], [9.627, 9.822, 18.417], [9.576, 4.957, 23.724], [7.635, 0.275, 18.166], [7.826, 4.634, 21.908], [4.23, 0.451, 18.085], [4.977, 8.362, 15.531], [7.584, 0.438, 16.025], [10.568, 1.964, 16.287], [1.708, 0.912, 13.442], [2.541, 9.498, 16.213], [9.511, 8.504, 20.073], [1.602, 1.451, 15.755], [1.615, 10.024, 14.77], [0.806, 5.064, 15.796], [9.901, 3.974, 16.287], [4.136, 2.085, 14.506], [10.668, 6.511, 15.087], [9.389, 0.513, 16.598], [2.543, 2.4, 13.624], [5.687, 2.943, 14.699], [6.567, 3.369, 13.165], [0.719, 8.415, 18.101], [9.291, 7.363, 16.282], [5.329, 4.559, 15.551], [10.366, 9.376, 14.709], [8.243, 8.252, 17.805], [6.167, 9.727, 16.392]]}, "run_times": ["melt and quench of 2 cells with the learned potential PET-MAD, 64 runs (166 atoms): 3,304 to 5,383 s each on 4 vCPUs (AMD EPYC, Intel Xeon).", "r²SCAN relaxation, 123 runs (166 atoms): 114 to 1,283 s each on 16 vCPUs (AMD EPYC, Intel Xeon).", "HSE06 single point, 4 runs (166 atoms): 434 to 530 s each on 16 vCPUs (AMD EPYC)."]}